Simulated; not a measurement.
{"formula": "Fr2KCeF6", "space_group": "Fm-3m", "property": "band gap", "method": {"name": "HSE06, without phonons or spin–orbit coupling", "program": "dft", "known_error": "We have no test on such magnets, and in our tests on 44 magnetic insulators of 3d metals HSE06 missed the measured gap by 0.7 eV on average."}, "notes": ["Spin–orbit coupling, which is left out, splits a partly filled f shell, and may change this gap markedly.", "The remaining notes are on the crystal's structure and ground state.", "Nearly all the compounds of Fr from which the hull is built are copies of like elements' compounds, so a missing competing phase is likelier than usual.", "r²SCAN+U can choose the wrong magnetic order, or give one to a crystal that really has none."], "caution": "The crystal's structure or ground state is in some doubt; see the notes after the results.", "values": {"band_gap_eV": 3.4, "gap_type": "direct", "valence_top_at": "Γ", "conduction_bottom_at": "Γ", "least_direct_gap_eV": 3.4, "band_gap_with_spin_orbit_eV": null, "sizes_of_the_largest_moments_within_atomic_spheres_μB": {"Ce": 0.93}}, "structure": {"cell": {"a": 9.713}, "sites": [["Fr", "8c", 0.25, 0.25, 0.25], ["K", "4a", 0, 0, 0], ["Ce", "4b", 0.5, 0.5, 0.5], ["F", "24e", 0.2641, 0, 0]], "relaxed_in": "r²SCAN+U (U = 1 eV on Ce)", "starting_structure": "a guess, made by putting other elements into another crystal's structure, with its cell estimated from like compounds, by learned potentials and a fit to DFT's volumes"}, "ground_state": {"method": "r²SCAN+U", "program": "dft", "energy_above_hull_meV_per_atom": 0, "band_gap_eV": 1.99, "band_gap_with_spin_orbit_eV": 1.95, "magnetic_order": "ferromagnetic", "kind_of_order_is_decided_in_this_method": false}, "notes_on_the_results": {"notes": ["Both edges belong to the majority spin.", "The valence bands are as high at W, to within 0.01 eV.", "HSE06 with spin–orbit coupling isn't set up here for magnets. The change that the coupling makes in r²SCAN+U would leave a gap of 3.36 eV, but what it does to this partly filled shell there needn't hold in HSE06.", "The remaining notes are on the crystal's structure and ground state.", "The magnetic order is undecided, since the lowest states are too close to rank with confidence."]}, "run_times": {"this_property": ["HSE06 single point with band energies (10 atoms, 3×3×3 k-mesh, bands at 3 k-points, spin-polarised): 2.5 min on 16 vCPUs (Intel Xeon)."]}}